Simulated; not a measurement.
{"formula": "Ag4HgSi2S7", "space_group": "Cc", "property": "band gap under pressure", "method": {"name": "r²SCAN, from cells of slightly less and more volume with the shape and atoms relaxed, at 0 K", "program": "dft", "known_error": "In our tests of r²SCAN on nine mostly stiff crystals without moments, the gap's dE/d ln V was on average 1.0 eV from the measured one and its dE/dP 7 meV per GPa, though a soft crystal's error per GPa can be many times that."}, "notes": ["The slopes leave out spin–orbit coupling, which can change them.", "The remaining notes are on the crystal's structure and ground state.", "r²SCAN puts Cu's and Ag's filled d levels too high, so such a compound's gap is typically 0.6 to 1.1 eV too narrow, and can close."], "values": {"gap_slope_with_pressure_meV_per_GPa": 38.0, "gap_slope_with_log_volume_eV": -1.99, "least_direct_gap_slope_with_log_volume_eV": -2.13, "hydrostatic_bulk_modulus_GPa": 52.2}, "structure": {"cell": {"a": 17.298, "b": 6.697, "c": 10.551, "beta": 92.41}, "sites": [["Ag", "4a", 0, 0.0954, 0], ["Ag", "4a", 0.0646, 0.2739, 0.3649], ["Ag", "4a", 0.2174, 0.3046, 0.0668], ["Ag", "4a", 0.2758, 0.1708, 0.4532], ["Hg", "4a", 0.4316, 0.1592, 0.1908], ["Si", "4a", 0.1395, 0.1824, 0.7101], ["Si", "4a", 0.3482, 0.3282, 0.7813], ["S", "4a", 0.0545, 0.3259, 0.8217], ["S", "4a", 0.1091, 0.1144, 0.1686], ["S", "4a", 0.1616, 0.3414, 0.5456], ["S", "4a", 0.2436, 0.1739, 0.8443], ["S", "4a", 0.316, 0.3674, 0.2509], ["S", "4a", 0.3888, 0.1913, 0.6142], ["S", "4a", 0.4277, 0.2799, 0.9348]], "relaxed_in": "r²SCAN", "starting_structure": "a guess, made by putting other elements into another crystal's structure, and relaxing or resizing it with learned potentials"}, "ground_state": {"method": "r²SCAN", "program": "dft", "energy_above_hull_meV_per_atom": 3, "band_gap_eV": 1.33, "band_gap_with_spin_orbit_eV": 1.33, "magnetic_order": "none"}, "notes_on_the_results": {"notes": ["With 2% less and more volume (steps of 0.02 in ln V), and the shape and atoms relaxed, the pressure changes by +1.09 and −1.00 GPa, which is a bulk modulus of 52.2 GPa. Each 1% of volume changes a by 0.26%, b by 0.46% and c by 0.29%, and the angles too.", "The r²SCAN gap changes by +42 meV when squeezed and by −38 meV when stretched, so dE/d ln V is −1.99 eV and dE/dP is 38.0 meV per GPa.", "The least direct gap changes by +44 meV when squeezed and by −41 meV when stretched, so its dE/d ln V is −2.13 eV and its dE/dP is 40.8 meV per GPa."]}, "run_times": {"this_property": ["r²SCAN relaxation in a fixed cell, 9 runs (28 atoms, 72 k-points): from 55 s (4 steps) to 2.6 min (7 steps) on 16 vCPUs (AMD EPYC), summing to 15 min.", "r²SCAN single point with band energies, 3 runs (28 atoms, 24 k-points, bands at 28 k-points): 29 to 44 s each on 16 vCPUs (AMD EPYC), summing to 1.8 min.", "Together these used 4.5 vCPU-hours."]}}